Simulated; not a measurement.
{"material": "amorphous Zn₇₁In₂₉ oxide", "family": "amorphous oxide semiconductors", "design": {"base": "Zn", "second": "In", "second_percent": 29, "third": null, "third_percent": 0, "fourth": null, "fourth_percent": 0}, "nominal_atomic_percent": {"In": 13.52, "O": 53.38, "Zn": 33.1}, "method": "One cell of this glass, which learned potentials quenched from the melt and DFT then relaxed. One cell's values scatter about the glass's. Springs kept the hot anions from pairing. So fast a quench leaves more disorder than a real glass has, and the composition may really crystallise or unmix. VASP then calculated the cells in r²SCAN+rVV10 at one k-point, without spin. A cell counts as relaxed if no force is over 0.15 eV/Å. A learned potential proposes how the ions follow a strain or a field, and directions in which it slides are pinned. That can leave one cell's modulus a fifth too high. The moduli are Voigt's averages, an upper bound. Neighbours are counted within 1.32 times the cation's usual distance to its three nearest anions, and their means are over the cations. The mean bond length averages each kind of bond's median. The formation energy is from the elements' crystals and molecules, whose runs had their own cutoff and k-meshes, with no correction. The electrons' responses are plain r²SCAN's. ε∞ is from our DFT code, by perturbation theory on a 3×3×3 mesh, with the cells as VASP had relaxed them. The ions' part of κ is VASP's, with Born charges from a finite field at one k-point. The spectrum is VASP's, of independent electrons on a 3×3×3 mesh, with the empty bands raised by HSE06's shift. Tauc's line is fitted where α is 30,000 to 200,000 per cm, and no gap is given where it ends well below the cells' lowest transitions. The index is at 633 nm, from our DFT code's ε∞, with that spectrum's dispersion.", "check_against_measurements": {"summary": "Against measurements on dense films and bulk glasses of oxides and oxynitrides, this method's mean error, and its root-mean-square error in a change, were: density 1% low and 5% (45 cases); Young's modulus 18% low and 21% (29 cases); index 1% high and 3% (34 cases); dielectric constant κ 3% low and 37% (76 cases); Tauc gap 13% low and 23% (31 cases, and 1 with no value). Over amorphous materials of all sorts, they were 1% high and 2% for 50 bond lengths, and 1% high and 13% for 53 coordination numbers. No formation energy or thermal conductivity was compared. Those cases had ε∞ from VASP's finite field at one k-point, so the index and κ with our DFT code's ε∞ haven't been compared with measurements.", "properties": {"density": {"bar": "met", "least_change_taken_as_resolved": "12%"}, "Young's modulus": {"bar": "missed, with an error in a change of 21% (23% among films), against a bar of 11% and 64% for predicting no change", "least_change_taken_as_resolved": "26%"}, "refractive index": {"bar": "missed, with an error in a change of 4.1% among films, against a bar of 3.5% and 19% for predicting no change", "least_change_taken_as_resolved": "7%"}, "dielectric constant κ": {"bar": "missed, with an error in a change of 37% (45% among films), against a bar of 15% and 90% for predicting no change", "least_change_taken_as_resolved": "57%"}, "mean bond length": {"bar": "missed, with an error in a change of 2.7% among films, against a bar of 2% and 22% for predicting no change", "least_change_taken_as_resolved": "4%"}, "mean coordination number": {"bar": "missed, with an error in a change of 13% (15% among films), against a bar of 10% and 69% for predicting no change", "least_change_taken_as_resolved": "17%"}}}, "atoms_in_the_cell": {"In": 14, "O": 55, "Zn": 34}, "density_g_per_cm3": 6.087, "youngs_modulus_gpa": 98.91, "mean_coordination": 4.479, "mean_bond_length_angstrom": 2.042, "formation_energy_ev_per_atom": -1.6, "static_dielectric_constant": 14.594, "refractive_index": 2.296, "bulk_modulus_gpa": 109.315, "shear_modulus_gpa": 36.655, "electronic_dielectric_constant": 4.623, "hse06_gap_between_levels_at_gamma_ev": 1.976, "failures": [], "structure_from_the_learned_potential": {"cubic_cell_side_angstrom": 10.905, "positions_angstrom": {"In": [[5.822, 4.453, 4.444], [3.114, 1.826, 4.421], [7.461, 0.551, 0.126], [8.864, 7.414, 8.316], [8.897, 4.603, 5.869], [8.648, 1.591, 5.462], [5.595, 4.862, 0.304], [10.376, 3.165, 0.289], [10.646, 3.751, 3.486], [10.299, 7.355, 3.893], [6.731, 7.237, 2.67], [7.161, 10.337, 7.864], [6.476, 5.124, 7.713], [7.955, 2.984, 2.17]], "O": [[8.266, 8.756, 6.798], [3.768, 10.745, 5.048], [8.337, 2.505, 0.161], [6.861, 0.258, 5.887], [10.036, 2.963, 9.049], [5.304, 8.249, 5.778], [10.858, 7.476, 1.978], [2.946, 8.528, 3.103], [1.27, 0.797, 4.688], [6.005, 9.246, 3.039], [9.099, 10.87, 4.14], [5.951, 3.774, 2.018], [10.294, 3.005, 5.545], [0.054, 7.318, 7.897], [1.843, 8.224, 10.634], [9.526, 7.453, 10.324], [6.778, 6.556, 0.748], [6.685, 7.09, 8.534], [2.464, 3.452, 5.613], [3.31, 2.006, 2.288], [7.519, 3.085, 6.888], [1.997, 9.728, 7.427], [10.526, 5.519, 4.781], [0.317, 8.839, 5.034], [4.728, 4.809, 6.611], [1.631, 4.444, 3.039], [5.35, 1.005, 0.037], [3.754, 6.882, 8.649], [10.142, 2.141, 2.28], [5.087, 9.834, 8.272], [4.509, 1.546, 7.481], [2.716, 0.134, 10.317], [0.412, 5.228, 10.411], [10.663, 10.491, 9.777], [3.624, 3.269, 9.254], [9.75, 0.382, 6.881], [1.156, 10.454, 2.129], [8.867, 5.336, 7.871], [1.562, 4.656, 7.915], [9.494, 4.603, 1.775], [1.287, 1.578, 7.864], [1.526, 2.692, 0.262], [4.781, 8.613, 0.188], [7.194, 1.19, 8.945], [6.908, 1.113, 2.279], [2.477, 6.766, 5.645], [8.252, 7.772, 3.935], [8.847, 10.301, 1.369], [6.365, 3.985, 9.478], [7.982, 3.41, 4.217], [7.128, 5.711, 5.693], [3.529, 5.293, 0.419], [7.608, 9.528, 9.836], [5.109, 2.548, 4.604], [5.146, 6.222, 3.542]], "Zn": [[10.366, 1.07, 8.649], [9.496, 9.345, 10.747], [5.945, 1.975, 6.268], [1.506, 9.808, 9.371], [1.938, 5.175, 4.749], [3.051, 5.803, 7.275], [0.573, 7.143, 9.732], [9.569, 9.722, 5.672], [5.181, 1.853, 1.908], [10.63, 4.843, 8.537], [8.079, 2.933, 8.959], [2.078, 0.909, 1.133], [0.906, 3.109, 6.759], [4.384, 8.992, 1.993], [5.319, 2.135, 9.291], [3.489, 7.181, 10.513], [9.971, 6.191, 0.848], [6.565, 7.977, 10.337], [4.992, 7.97, 7.722], [1.431, 8.606, 1.591], [7.149, 7.645, 5.594], [3.634, 3.287, 7.242], [5.543, 10.045, 4.885], [0.914, 0.242, 6.479], [10.304, 0.232, 2.567], [1.276, 8.058, 6.618], [4.51, 10.334, 10.104], [2.654, 3.822, 1.586], [1.934, 9.993, 4.032], [7.646, 10.344, 2.958], [3.718, 10.681, 7.064], [2.374, 1.811, 9.423], [3.948, 7.44, 4.531], [2.256, 4.516, 9.882]]}}, "structure_relaxed_by_dft": {"cubic_cell_side_angstrom": 10.872, "positions_angstrom": {"In": [[5.77, 4.444, 4.422], [3.058, 1.837, 4.4], [7.46, 0.553, 0.127], [8.824, 7.401, 8.289], [8.854, 4.602, 5.831], [8.618, 1.583, 5.449], [5.576, 4.828, 0.285], [10.362, 3.177, 0.283], [10.636, 3.717, 3.495], [10.248, 7.338, 3.861], [6.678, 7.221, 2.642], [7.164, 10.316, 7.826], [6.441, 5.112, 7.678], [7.935, 2.985, 2.163]], "O": [[8.24, 8.728, 6.766], [3.723, 10.719, 5.003], [8.336, 2.51, 0.152], [6.84, 0.265, 5.851], [10.026, 2.956, 9.0], [5.27, 8.253, 5.752], [10.786, 7.468, 1.944], [2.924, 8.495, 3.08], [1.218, 0.813, 4.664], [5.982, 9.234, 3.024], [9.091, 10.841, 4.138], [5.928, 3.771, 2.018], [10.251, 3.003, 5.551], [0.044, 7.301, 7.891], [1.85, 8.187, 10.595], [9.471, 7.409, 10.293], [6.767, 6.519, 0.733], [6.666, 7.066, 8.495], [2.427, 3.438, 5.618], [3.299, 1.979, 2.282], [7.473, 3.088, 6.862], [2.002, 9.685, 7.39], [10.509, 5.516, 4.772], [0.322, 8.806, 5.003], [4.708, 4.771, 6.569], [1.657, 4.399, 3.058], [5.354, 1.008, 0.048], [3.789, 6.82, 8.641], [10.132, 2.139, 2.261], [5.096, 9.81, 8.238], [4.49, 1.528, 7.458], [2.731, 0.117, 10.292], [0.379, 5.194, 10.401], [10.649, 10.426, 9.74], [3.639, 3.268, 9.24], [9.701, 0.374, 6.881], [1.16, 10.407, 2.12], [8.827, 5.325, 7.831], [1.558, 4.654, 7.913], [9.447, 4.6, 1.824], [1.306, 1.554, 7.853], [1.533, 2.68, 0.255], [4.784, 8.59, 0.202], [7.195, 1.189, 8.916], [6.912, 1.108, 2.279], [2.473, 6.754, 5.642], [8.21, 7.772, 3.893], [8.837, 10.274, 1.365], [6.364, 3.973, 9.438], [7.941, 3.384, 4.213], [7.091, 5.708, 5.646], [3.518, 5.275, 0.429], [7.609, 9.498, 9.795], [5.062, 2.536, 4.563], [5.106, 6.207, 3.524]], "Zn": [[10.336, 1.056, 8.641], [9.488, 9.294, 10.738], [5.906, 1.981, 6.23], [1.534, 9.761, 9.331], [1.897, 5.168, 4.771], [3.055, 5.777, 7.254], [0.561, 7.108, 9.732], [9.555, 9.682, 5.659], [5.173, 1.826, 1.94], [10.583, 4.852, 8.507], [8.073, 2.937, 8.913], [2.082, 0.893, 1.131], [0.878, 3.093, 6.78], [4.354, 9.038, 1.988], [5.325, 2.123, 9.257], [3.501, 7.16, 10.497], [9.862, 6.166, 0.854], [6.556, 7.953, 10.301], [4.981, 7.948, 7.691], [1.432, 8.559, 1.583], [7.111, 7.643, 5.562], [3.605, 3.254, 7.226], [5.513, 10.045, 4.851], [0.905, 0.238, 6.459], [10.295, 0.236, 2.574], [1.263, 8.023, 6.598], [4.531, 10.305, 10.068], [2.672, 3.809, 1.582], [1.915, 9.961, 4.024], [7.645, 10.296, 2.959], [3.713, 10.634, 7.025], [2.386, 1.803, 9.414], [3.921, 7.439, 4.51], [2.251, 4.514, 9.854]]}}, "run_times": ["melt and quench on the learned potential PET-MAD-S 1.6, 6 runs (103 atoms): 2,245 to 2,975 s each on 16 vCPUs (AMD EPYC, Intel Xeon).", "r²SCAN response to a field in our DFT code, 4 runs (103 atoms): 31 to 36 s each on one H100."]}